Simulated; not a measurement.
{"formula": "TlBi2O4Br", "space_group": "P4/mmm", "property": "Bader charges", "method": {"name": "r²SCAN, with Bader's analysis of the density", "program": "our DFT code", "known_error": "In our tests on over 100 crystals, our DFT code's and VASP's mean charges of an element differed by 0.01 e in the median, and by about 0.3 e at most, in perchlorates, where our DFT code's match a calculation with all the electrons."}, "notes": ["A Bader charge is not an oxidation state: in a salt it's usually smaller, and in an alloy it also counts how the atoms share the space.", "Our own script averages the atoms' charges, and gives any maximum of the density on a bond between two like atoms of a non-metal or metalloid to those atoms.", "The values leave out spin–orbit coupling.", "The remaining notes are on the crystal's structure and ground state.", "The gap in r²SCAN is typically 20 to 30% too narrow, by our tests.", "With spin–orbit coupling a gap in r²SCAN is usually too narrow, so it needn't be nearer the real one than the gap without."], "structure": {"cell": {"a": 3.88, "c": 9.307}, "sites": [["Tl", "1a", 0, 0, 0], ["Bi", "2h", 0.5, 0.5, 0.2678], ["Br", "1b", 0, 0, 0.5], ["O", "4i", 0, 0.5, 0.1498]], "relaxed_in": "r²SCAN", "starting_structure": "a calculated one, made by putting other elements into a structure from the Materials Project or the Crystallography Open Database and relaxing it with the learned potential PET-OMat"}, "values": {"mean_charges_e": {"Tl": 1.69, "Bi": 1.86, "Br": -0.73, "O": -1.17}, "mean_basin_volumes_Å3": {"Tl": 15.2, "Bi": 20.4, "Br": 33.1, "O": 12.8}}, "ground_state": {"method": "r²SCAN", "program": "our DFT code", "energy_above_hull_meV_per_atom": 0, "magnetic_order": "none"}, "run_times": {"this_property": ["Our DFT code, r²SCAN single point with Bader charges (8 atoms, 256 k-points): 9 s on 4 vCPUs (Intel Xeon)."]}}